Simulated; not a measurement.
{"series": "Wet etching by water, with 3 further water molecules: Si–GeH₃, with H or OH on the centre", "what_changes": "the number of OH groups on the centre", "about": "These values are gathered from the members' own records, and the series may have further members that aren't given here. A pair of members is compared in the methods that have both. The methods disagree on it if two put it in opposite orders, each by more than any stated margin, and it's otherwise too close to tell if one is within that margin. Signs are counted likewise. A percentage is null where the mean size is within the margin. Agreement between methods doesn't show that they're right.", "quantities": [{"quantity": "the free-energy barrier at 25 °C, in kJ/mol, as the largest rise from the separate reactants, their complex or an intermediate", "methods_and_checks": ["Each cluster is a free molecule, whose name gives the bond that breaks after a dash, or as atoms 1 and 2 of its SMILES, and one step's rate isn't a film's etch rate. The functionals' values are def2-TZVPD single points by PySCF 2.15.1, in SMD water unless another continuum is named, on B3LYP-D4's structures, which a learned potential proposed, and with B3LYP-D4's vibrations. Any CCSD(T) is Psi4 1.11's DLPNO, with MP2's correction to the basis limit and ωB97M-V's solvation. The separate reactants are the cluster alone, and the etchant with its waters, each at 1 mol/L but for water, which is pure. Every method's barrier is along the path whose top is the lowest found by ωB97M-V, though it may start from a minimum beside that path, and every method's highest free energy is on that same path, which needn't be the lowest by the other methods. These calculations missed their check against measurements. ωB97M-V's barriers are 13 kJ/mol (17%) off on average for molecules in water, and order 49 of 53 clearly different pairs rightly, but its differences are about as far off as the measured ones are large. Against films' etch rates it's 27 kJ/mol (30%) off for Si, Ge and their compounds, and 44 (54%) too low for metals' oxides. It orders only 24 of 35 clear pairs of films rightly, and wrongly makes nitride faster than silica in dilute HF, and Ge slower than Si in H₂O₂."], "members": [{"member": "SiH₃–GeH₃", "note": "Direct.", "ωB97M-V": 107.8, "PBE0-D3(BJ)": 100.8, "r²SCAN-D4": 96.5, "LC-ωPBE-D3(BJ)": 117.9, "CCSD(T)": 121.2, "ωB97M-V in C-PCM": 116.7}, {"member": "SiH(OH)₂–GeH₃", "note": "Associative. Its record lists a doubt.", "ωB97M-V": 74.4, "PBE0-D3(BJ)": 77.0, "r²SCAN-D4": 70.2, "LC-ωPBE-D3(BJ)": 92.8, "ωB97M-V in C-PCM": 79.4}, {"member": "Si(OH)₃–GeH₃", "note": "Associative.", "ωB97M-V": 79.6, "PBE0-D3(BJ)": 76.4, "r²SCAN-D4": 69.3, "LC-ωPBE-D3(BJ)": 94.4, "ωB97M-V in C-PCM": 84.5}], "agreement": {"margin": 4.0, "all methods": {"on_each_member's_sign": {"agree": 3, "disagree": 0}, "on_each_pair's_order": {"agree": 2, "disagree": 0, "too_close_to_tell": 1}}, "PBE0-D3(BJ) against ωB97M-V": {"on_each_member's_sign": {"agree": 3, "disagree": 0}, "on_each_pair's_order": {"agree": 2, "disagree": 0, "too_close_to_tell": 1}, "mean_difference": -2.53, "mean_absolute_difference_as_percent_of_the_mean_size": 4.9, "mean_absolute_difference_in_changes_between_members_as_percent_of_their_mean_size": 28.7}, "r²SCAN-D4 against ωB97M-V": {"on_each_member's_sign": {"agree": 3, "disagree": 0}, "on_each_pair's_order": {"agree": 2, "disagree": 0, "too_close_to_tell": 1}, "mean_difference": -8.6, "mean_absolute_difference_as_percent_of_the_mean_size": 9.9, "mean_absolute_difference_in_changes_between_members_as_percent_of_their_mean_size": 21.3}, "LC-ωPBE-D3(BJ) against ωB97M-V": {"on_each_member's_sign": {"agree": 3, "disagree": 0}, "on_each_pair's_order": {"agree": 2, "disagree": 0, "too_close_to_tell": 1}, "mean_difference": 14.4, "mean_absolute_difference_as_percent_of_the_mean_size": 16.5, "mean_absolute_difference_in_changes_between_members_as_percent_of_their_mean_size": 24.9}, "ωB97M-V in C-PCM against ωB97M-V": {"on_each_member's_sign": {"agree": 3, "disagree": 0}, "on_each_pair's_order": {"agree": 3, "disagree": 0}, "mean_difference": 6.27, "mean_absolute_difference_as_percent_of_the_mean_size": 7.2, "mean_absolute_difference_in_changes_between_members_as_percent_of_their_mean_size": 12.0}}}, {"quantity": "the path's highest free energy above the separate reactants at 25 °C, in kJ/mol", "methods_and_checks": ["Each cluster is a free molecule, whose name gives the bond that breaks after a dash, or as atoms 1 and 2 of its SMILES, and one step's rate isn't a film's etch rate. The functionals' values are def2-TZVPD single points by PySCF 2.15.1, in SMD water unless another continuum is named, on B3LYP-D4's structures, which a learned potential proposed, and with B3LYP-D4's vibrations. Any CCSD(T) is Psi4 1.11's DLPNO, with MP2's correction to the basis limit and ωB97M-V's solvation. The separate reactants are the cluster alone, and the etchant with its waters, each at 1 mol/L but for water, which is pure. Every method's barrier is along the path whose top is the lowest found by ωB97M-V, though it may start from a minimum beside that path, and every method's highest free energy is on that same path, which needn't be the lowest by the other methods. These calculations missed their check against measurements. ωB97M-V's barriers are 13 kJ/mol (17%) off on average for molecules in water, and order 49 of 53 clearly different pairs rightly, but its differences are about as far off as the measured ones are large. Against films' etch rates it's 27 kJ/mol (30%) off for Si, Ge and their compounds, and 44 (54%) too low for metals' oxides. It orders only 24 of 35 clear pairs of films rightly, and wrongly makes nitride faster than silica in dilute HF, and Ge slower than Si in H₂O₂."], "members": [{"member": "SiH₃–GeH₃", "ωB97M-V": 107.8, "PBE0-D3(BJ)": 100.8, "r²SCAN-D4": 96.5, "LC-ωPBE-D3(BJ)": 117.9, "CCSD(T)": 121.2, "ωB97M-V in C-PCM": 116.7}, {"member": "SiH(OH)₂–GeH₃", "ωB97M-V": 74.4, "PBE0-D3(BJ)": 77.0, "r²SCAN-D4": 70.2, "LC-ωPBE-D3(BJ)": 92.8, "ωB97M-V in C-PCM": 79.4}, {"member": "Si(OH)₃–GeH₃", "ωB97M-V": 79.6, "PBE0-D3(BJ)": 76.4, "r²SCAN-D4": 69.3, "LC-ωPBE-D3(BJ)": 94.4, "ωB97M-V in C-PCM": 84.5}], "agreement": {"margin": 4.0, "all methods": {"on_each_member's_sign": {"agree": 3, "disagree": 0}, "on_each_pair's_order": {"agree": 2, "disagree": 0, "too_close_to_tell": 1}}, "PBE0-D3(BJ) against ωB97M-V": {"on_each_member's_sign": {"agree": 3, "disagree": 0}, "on_each_pair's_order": {"agree": 2, "disagree": 0, "too_close_to_tell": 1}, "mean_difference": -2.53, "mean_absolute_difference_as_percent_of_the_mean_size": 4.9, "mean_absolute_difference_in_changes_between_members_as_percent_of_their_mean_size": 28.7}, "r²SCAN-D4 against ωB97M-V": {"on_each_member's_sign": {"agree": 3, "disagree": 0}, "on_each_pair's_order": {"agree": 2, "disagree": 0, "too_close_to_tell": 1}, "mean_difference": -8.6, "mean_absolute_difference_as_percent_of_the_mean_size": 9.9, "mean_absolute_difference_in_changes_between_members_as_percent_of_their_mean_size": 21.3}, "LC-ωPBE-D3(BJ) against ωB97M-V": {"on_each_member's_sign": {"agree": 3, "disagree": 0}, "on_each_pair's_order": {"agree": 2, "disagree": 0, "too_close_to_tell": 1}, "mean_difference": 14.4, "mean_absolute_difference_as_percent_of_the_mean_size": 16.5, "mean_absolute_difference_in_changes_between_members_as_percent_of_their_mean_size": 24.9}, "ωB97M-V in C-PCM against ωB97M-V": {"on_each_member's_sign": {"agree": 3, "disagree": 0}, "on_each_pair's_order": {"agree": 3, "disagree": 0}, "mean_difference": 6.27, "mean_absolute_difference_as_percent_of_the_mean_size": 7.2, "mean_absolute_difference_in_changes_between_members_as_percent_of_their_mean_size": 12.0}}}, {"quantity": "the free energy of the whole reaction with the neutral reagent, between separate molecules with no explicit water at 25 °C, in kJ/mol", "methods_and_checks": ["Each cluster is a free molecule, whose name gives the bond that breaks after a dash, or as atoms 1 and 2 of its SMILES, and one step's rate isn't a film's etch rate. The functionals' values are def2-TZVPD single points by PySCF 2.15.1, in SMD water unless another continuum is named, on B3LYP-D4's structures, which a learned potential proposed, and with B3LYP-D4's vibrations. Any CCSD(T) is Psi4 1.11's DLPNO, with MP2's correction to the basis limit and ωB97M-V's solvation. The separate reactants are the cluster alone, and the etchant with its waters, each at 1 mol/L but for water, which is pure.", "Against eight measured equilibria, ωB97M-V's net reactions are 28 kJ/mol (109%) too favourable for the four in which HF replaces a borate's OH, and 6 (47%) off on average for the rest."], "members": [{"member": "SiH₃–GeH₃", "ωB97M-V": -68.0, "PBE0-D3(BJ)": -51.5, "r²SCAN-D4": -63.0, "LC-ωPBE-D3(BJ)": -59.4, "CCSD(T)": -63.8, "ωB97M-V in C-PCM": -72.0}, {"member": "SiH₂(OH)–GeH₃", "ωB97M-V": -102.4, "PBE0-D3(BJ)": -85.8, "r²SCAN-D4": -98.0, "LC-ωPBE-D3(BJ)": -93.4, "CCSD(T)": -98.4, "ωB97M-V in C-PCM": -106.4}, {"member": "SiH(OH)₂–GeH₃", "ωB97M-V": -113.5, "PBE0-D3(BJ)": -97.4, "r²SCAN-D4": -110.1, "LC-ωPBE-D3(BJ)": -104.4, "CCSD(T)": -109.9, "ωB97M-V in C-PCM": -118.1}, {"member": "Si(OH)₃–GeH₃", "ωB97M-V": -111.5, "PBE0-D3(BJ)": -96.2, "r²SCAN-D4": -108.9, "LC-ωPBE-D3(BJ)": -103.1, "CCSD(T)": -108.7, "ωB97M-V in C-PCM": -115.7}], "agreement": {"margin": 4.0, "all methods": {"on_each_member's_sign": {"agree": 4, "disagree": 0}, "on_each_pair's_order": {"agree": 5, "disagree": 0, "too_close_to_tell": 1}}, "PBE0-D3(BJ) against ωB97M-V": {"on_each_member's_sign": {"agree": 4, "disagree": 0}, "on_each_pair's_order": {"agree": 5, "disagree": 0, "too_close_to_tell": 1}, "mean_difference": 16.1, "mean_absolute_difference_as_percent_of_the_mean_size": 16.3, "mean_absolute_difference_in_changes_between_members_as_percent_of_their_mean_size": 3.0}, "r²SCAN-D4 against ωB97M-V": {"on_each_member's_sign": {"agree": 4, "disagree": 0}, "on_each_pair's_order": {"agree": 5, "disagree": 0, "too_close_to_tell": 1}, "mean_difference": 3.85, "mean_absolute_difference_as_percent_of_the_mean_size": 3.9, "mean_absolute_difference_in_changes_between_members_as_percent_of_their_mean_size": 5.6}, "LC-ωPBE-D3(BJ) against ωB97M-V": {"on_each_member's_sign": {"agree": 4, "disagree": 0}, "on_each_pair's_order": {"agree": 5, "disagree": 0, "too_close_to_tell": 1}, "mean_difference": 8.78, "mean_absolute_difference_as_percent_of_the_mean_size": 8.9, "mean_absolute_difference_in_changes_between_members_as_percent_of_their_mean_size": 1.7}, "CCSD(T) against ωB97M-V": {"on_each_member's_sign": {"agree": 4, "disagree": 0}, "on_each_pair's_order": {"agree": 5, "disagree": 0, "too_close_to_tell": 1}, "mean_difference": 3.65, "mean_absolute_difference_as_percent_of_the_mean_size": 3.7, "mean_absolute_difference_in_changes_between_members_as_percent_of_their_mean_size": 3.2}, "ωB97M-V in C-PCM against ωB97M-V": {"on_each_member's_sign": {"agree": 4, "disagree": 0}, "on_each_pair's_order": {"agree": 5, "disagree": 0, "too_close_to_tell": 1}, "mean_difference": -4.2, "mean_absolute_difference_as_percent_of_the_mean_size": 4.2, "mean_absolute_difference_in_changes_between_members_as_percent_of_their_mean_size": 1.4}}}]}